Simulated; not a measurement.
{"formula": "Fe2RhAl3", "space_group": "P4/mmm", "property": "relaxed structure and formation energy", "method": {"name": "r²SCAN", "program": "dft", "known_error": "On magnetic metals in our tests, it missed measured formation enthalpies by 0.08 eV per atom and volumes by 2% on average. Its competing phases and elements may have used one too. Put on one zero, their energies agreed within 0.13 meV per atom in nine of ten, but about one magnetic run in fifty ended in another state."}, "notes": ["A learned potential took the relaxation's first steps, and DFT finished it. No distortion of lower symmetry was looked for, except any that an order of spins or orbitals brings, so the crystal may be unstable against one.", "The hull is built from a list of measured and predicted phases of these elements, in the same method. Most of those were relaxed by a learned potential and then loosely by DFT, which in a few left the potential's cell as it was.", "In our tests the cohesive energies of 22 transition metals missed by 0.4 eV per atom on average, and a compound carries its elements' errors in proportion.", "The states at the Fermi level are averaged over about 0.1 eV.", "A label such as Al1 counts that element's sites, in the structure's order.", "The formation energy is relative to ferromagnetic bcc Fe, fcc Rh and fcc Al.", "Our list of phases has no other structure of this formula, so none was compared.", "r²SCAN puts the magnetic metals Cr, Fe and Co too low in energy beside many of their compounds, so one that has been made can seem unstable, most of all where that element is among its competing phases. In our tests, the formation energies of CoSb, Co₂P, Zr₂Co, HfCo₂, FeGe, FeSi and Cr₃Si lay about 0.1 to 0.2 eV per atom above measured ones, but those of Pt's alloys with Cr or Fe (CrPt₃, FePt, FePt₃ and Fe₃Pt) lay about as far below.", "r²SCAN can give a metal moments that are too large, or that the real one lacks, and can choose the wrong order."], "caution": "Some of these results are doubtful; see the notes after them.", "structure": {"cell": {"a": 2.903, "c": 9.123}, "sites": [["Fe", "2g", 0, 0, 0.3341], ["Rh", "1a", 0, 0, 0], ["Al", "1d", 0.5, 0.5, 0.5], ["Al", "2h", 0.5, 0.5, 0.1683]], "relaxed_in": "r²SCAN", "before_relaxation": {"source": "a calculated one from the Open Quantum Materials Database", "space_group": "P4/mmm", "cell": {"a": 2.92, "c": 8.698}, "sites": [["Fe", "2g", 0, 0, 0.3407], ["Rh", "1a", 0, 0, 0], ["Al", "1d", 0.5, 0.5, 0.5], ["Al", "2h", 0.5, 0.5, 0.1795]]}}, "values": {"formation_energy_eV_per_atom": -0.506, "energy_above_hull_meV_per_atom": 47, "cohesive_energy_eV_per_atom": 4.76, "band_gap_eV": 0.0, "states_at_fermi_level_per_eV_per_atom": 0.41, "unenhanced_sommerfeld_coefficient_mJ_per_K2_per_mol_of_atoms": 0.97, "density_g_per_cm3": 6.38, "volume_Å3_per_atom": 12.82, "magnetic_order": "antiferromagnetic", "kind_of_order_is_decided_in_this_method": true, "net_moment_μB_per_formula_unit": 0.0, "dimensions_of_bonding": 3, "is_polar": false, "nearest_neighbours_Å": {"Fe–Al": 2.55, "Rh–Al": 2.56}, "neighbours": {"Fe": "8 Al at 2.55 Å and 4 Fe at 2.90 Å", "Rh": "8 Al at 2.56 Å and 4 Rh at 2.90 Å", "Al1": "8 Fe at 2.55 Å and 4 Al at 2.90 Å", "Al2": "4 Fe at 2.55 Å, 4 Rh at 2.56 Å and 4 Al at 2.90 Å"}, "shortest_distances_of_other_pairs_Å": {"Fe–Rh": 3.05}, "lowest_mixture_of_other_formulas": [{"formula": "Fe2Al", "space_group": "P-3m1", "share_of_atoms": 0.5, "formation_energy_eV_per_atom": -0.227, "structure_is_from": "Alexandria"}, {"formula": "Rh2Al5", "space_group": "P6_3/mmc", "share_of_atoms": 0.389, "formation_energy_eV_per_atom": -0.797, "structure_is_from": "the Materials Project"}, {"formula": "RhAl", "space_group": "Pm-3m", "share_of_atoms": 0.111, "formation_energy_eV_per_atom": -1.167, "structure_is_from": "the Materials Project"}], "energy_above_that_mixture_meV_per_atom": 47}, "notes_on_the_results": {"notes": ["The relaxed crystal is itself among the listed phases, one from OQMD.", "In its magnetic order, a distortion strains the crystal by up to 2.3%, which is averaged out in the structure that is given."]}, "run_times": {"relaxation_and_ground_state": ["The learned potential PET-OMat, first guess at the structure, which DFT may not use (6 atoms): 13 s on 4 vCPUs (AMD EPYC).", "r²SCAN single point, 29 runs: from 8 s (6 atoms, 128 k-points, spin-polarised) to 32 s (12 atoms, 392 k-points, spin-polarised, light settings) on 4 vCPUs (AMD EPYC), summing to 7.3 min.", "r²SCAN single point, 13 runs (spin-polarised): from 7 s (12 atoms, 300 k-points, light settings) to 47 s (24 atoms, 324 k-points) on 16 vCPUs (AMD EPYC), summing to 3.4 min.", "r²SCAN relaxation, 2 runs (6 atoms, spin-polarised): 26 s (486 k-points, 7 steps) and 26 s (432 k-points, 9 steps) on 4 vCPUs (AMD EPYC).", "r²SCAN relaxation, 9 runs (spin-polarised): from 11 s (12 atoms, 264 k-points, 4 steps) to 45 s (24 atoms, 160 k-points, 7 steps) on 16 vCPUs (AMD EPYC), summing to 3.2 min.", "r²SCAN single point, 3 runs (12 atoms, spin-polarised, light settings): from 18 s (294 k-points) to 23 s (400 k-points) on 4 vCPUs (AMD EPYC), summing to 61 s.", "r²SCAN single point with band energies (12 atoms, 576 k-points, bands at 252 k-points, spin-polarised): 20 s on 16 vCPUs (AMD EPYC).", "Together these used 2.5 vCPU-hours."]}}